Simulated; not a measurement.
{"formula": "Mg6MnO8", "space_group": "Fm-3m", "property": "Bader charges", "method": {"name": "r²SCAN+U (U = 1.7 eV on Mn), with Bader's analysis of the density", "program": "our DFT code", "known_error": "In our tests on over 100 crystals, our DFT code's and VASP's mean charges of an element differed by 0.01 e in the median, and by about 0.3 e at most, in perchlorates, where our DFT code's match a calculation with all the electrons."}, "notes": ["Sites are numbered by element in the order of the structure's list, and are given only where an element's atoms differ by 0.05 e or more.", "A Bader charge is not an oxidation state: in a salt it's usually smaller, and in an alloy it also counts how the atoms share the space.", "Our own script averages the atoms' charges, and gives any maximum of the density on a bond between two like atoms of a non-metal or metalloid to those atoms.", "The remaining notes are on the crystal's structure and ground state.", "In our tests on oxides, the gap in r²SCAN with a U missed measured ones by 0.5 eV on average, and was about as often too wide as too narrow.", "r²SCAN+U can choose the wrong magnetic order, or give one to a crystal that really has none."], "values": {"mean_charges_e": {"Mg": 1.75, "Mn": 1.95, "O": -1.55}, "charges_of_unlike_sites_e": {"O1": -1.74, "O2": -1.49}, "mean_basin_volumes_Å3": {"Mg": 4.5, "Mn": 6.5, "O": 14.1}}, "structure": {"cell": {"a": 8.367}, "sites": [["Mg", "24d", 0, 0.25, 0.25], ["Mn", "4a", 0, 0, 0], ["O", "8c", 0.25, 0.25, 0.25], ["O", "24e", 0.2287, 0, 0]], "relaxed_in": "r²SCAN+U (U = 1.7 eV on Mn)", "starting_structure": "a calculated one from the Open Quantum Materials Database"}, "ground_state": {"method": "r²SCAN+U", "program": "our DFT code", "energy_above_hull_meV_per_atom": 0, "magnetic_order": "antiferromagnetic"}, "run_times": {"this_property": ["Our DFT code, r²SCAN+U single point with Bader charges (30 atoms, 256 k-points, spin-polarised): 29 s on 16 vCPUs (AMD EPYC)."]}}